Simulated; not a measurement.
{"property": "capture of carriers at a defect's level", "host": "monoclinic HfO₂", "formula": "HfO2", "space_group": "P2_1/c", "defect": "N on a site of O next to Ti on a site of Hf", "symbol": "N_O–Ti_Hf", "level": "(+2/+1)", "lies_on": "site 2 of O's 2 kinds (3 Hf at a mean 2.08 Å in the crystal)", "method": "Every value is calculated by DFT, and not measured, in our plane-wave PAW DFT code. Each is under its method's name: the screened hybrid HSE06; DD-r²SCAN, which is r²SCAN with a share of 1/ε∞ = 0.22 of unscreened exact exchange; the middle-range hybrid HISS; or plain r²SCAN, whose gap is too narrow. The cell has 144 sites, on r²SCAN's lattice, with one mean-value k-point and smooth cutoffs centred on 510 eV (HSE06 and HISS) and 540 eV (DD-r²SCAN and r²SCAN). Each charge's start came from a search of many sites, shapes and spins in r²SCAN and HSE06, on an earlier build. HSE06 relaxed those starts. To find two states that a downhill path joins, one charge's structure is then given the other charge and relaxed. Each method relaxed both states at those spins, and followed each along the line through the minima, with closed shells kept unpolarised. Lower electronic states were searched for at both minima's structures, and not at the other points. The points take a looser SCF tolerance than the default, which moved a test's energy by under 0.2 meV. Where the carrier leaves its orbital on the defect, the difference of the two curves is extended as a straight line. Levels have Kumagai and Oba's correction (Phys. Rev. B 89, 195205), and count from that method's own band edges. The ions beyond the cell are added, as a second vibration that a point charge displaces, to the relaxation energies, Huang–Rhys factors, light, barriers and cross-sections. Cross-sections follow Alkauskas, Yan and Van de Walle (Phys. Rev. B 90, 075202), on each method's anharmonic curves. All take HSE06's electron–phonon coupling with the bands within 26 meV of the edge, uncorrected for the cell's charge, and a point charge's Sommerfeld factor at HSE06's harmonic mean mass. That analysis is by our own code. There is no spin–orbit coupling, dispersion term, vibrational entropy or narrowing of the gap by vibrations.", "lab_check": {"result": "This kind missed most of the marks that were set before it was compared with measurements. Only its levels passed. The figures are HSE06's, mostly for Si, Ge and GaN, and no gate oxide or silicon nitride was checked.", "levels": "Passed in HSE06 and DD-r²SCAN, and missed in the other two. 55 of 57 were found, and missed by 0.13 eV on average (10% of the gap), and by up to 0.67. DD-r²SCAN's missed by 0.13, HISS's by 0.18 and r²SCAN's by 0.28. Differences within a host missed by 0.14 eV, which is 90% of their mean size, though those over 0.2 eV had the right sign in 93% of pairs. The only three in oxides (Ga₂O₃ and ZnO) were all about 0.4 eV too shallow (34 to 71% of their depth). HSE06's gaps of GaN and AlN are 8% too narrow, and the other hybrids' 5 to 16% too wide. Oxides' gaps may be further off.", "relaxation_energies": "Missed. 20 were too large by 0.17 eV on average (53% of the measured mean), as an offset and not a factor, and the other hybrids' were larger still. In GaN about 0.07 eV of that comes from how the measured ones are defined. Changes within a host were good to 28%, and those over 0.1 eV had the right sign in 96% of pairs. Ten phonon energies were 37% too low, largely as they leave out the ions beyond the cell.", "light": "Missed. All 16 energies were too low, by 0.45 eV on average (17%; DD-r²SCAN's missed by 12% and HISS's by 11%) and by up to 1.3 in ZnO, though changes over 0.2 eV within a host all had the right sign. Ten widths in GaN were within 11% on average, but their order was unreliable.", "cross_sections": "Missed badly. 30 of 44 got a value. The 16 that release under three times their relaxation energy were off by a median factor of 10, and by up to 10⁵. The other 14 were off by a median factor of about 6,000, and by up to 10¹⁰ or more, nearly all too low, as were all 7 at attractive centres.", "barriers": "Missed. The cross-sections' own had a value for only 11, which missed by 0.02 eV on average, or as much as their size. Of the 16 classical barriers on the curves, 8 were under 0.1 eV, and the rest were 0.12 to 2.3 eV. So a high barrier or a small cross-section here doesn't show that the real capture is slow."}, "known_error": "A random sample, of 69 levels of 25 defects, was repeated in HSE06 in a cell about twice as large, at one k-point. In gaps over 2 eV the levels moved by 0.3% of the gap on average, the relaxation energies by 1.5% of their mean and the barriers by 5% of theirs. In narrower gaps those were 1.3%, 7% and 27%, the last mostly in a few cases. Cross-sections typically moved under twofold, but at worst by over 10⁵ (in Ge). By the later, fuller set of those repeats, about one in nine distances between the minima, and one in seven Huang–Rhys factors, moved by 10% or more. Searching 26 crossings in all coordinates changed their barriers by about 20% of their mean, and lowered 5 by over 0.1 eV. In a small cell, VASP's HSE06 repeated 172 sums of the two relaxation energies to 0.3% of their mean in the wider gaps, and to 0.5% in the narrower. In one more it ended in another electronic state, and was 55% higher. A barrier that rests on an extended curve is rough. Searching 61 defects again, with three times the random moves, found a lower state at 7 of their 183 stable charges (4%).", "definitions": "Q is the mass-weighted distance along the straight line from the higher charge's minimum (x = 0) to the lower's (x = 1). A charge's relaxation energy is its energy at the other's structure above its own minimum. Its phonon energy is from the cell's curvature along Q about that minimum, and its Huang–Rhys factor counts the phonons in its relaxation. A barrier on the curves is the least classical energy at which the two states meet, with the carrier at its band's edge. Tunnelling or a crossing off the line can make a real activation energy far lower, and a repulsive centre's field adds to it. Marcus's is (released − λ)²/4λ, for the mean relaxation energy λ, where the two are within twofold. A capture is inverted if it releases more than the final charge's relaxation energy. Light's energies are vertical ones, between the level and that band's edge. They're given where they lie in the gap and both charges keep the carrier on the defect, and don't show that it glows. A width is at half height, for a Gaussian. It takes one vibration along the line for all those in the cell, and so is narrower than they would give wherever soft and stiff ones both take part. A cross-section is for direct capture by many phonons alone, into one final structure, and is the coefficient over √(3kT/m), with the density-of-states mass. It leaves out capture through excited or hydrogen-like states, other vibrations, Auger capture and light, so a real one can be far larger. The carrier is taken to be in its band, though many oxides trap holes by themselves. A host's atom between the sites, with an empty site beside it, has sometimes just swung aside by about 1 Å, with its bonds whole. A small v is a vacancy.", "notes_with_values_in_HSE06_unless_they_name_another_method": ["In this host HSE06 traps a hole with no defect, about 0.11 eV from its band's edge. So a defect binds one only by as much as its level is deeper than that.", "Some of these results are doubtful; see the notes after them."], "band_gap_eV": {"HSE06": 5.72, "DD-r²SCAN": 6.58, "HISS": 6.58, "r²SCAN": 4.59}, "level_above_valence_band_eV": {"HSE06": 1.47, "DD-r²SCAN": 1.92, "HISS": 2.08, "r²SCAN": 0.77}, "distance_between_the_minima_u½Å": {"HSE06": 2.59, "DD-r²SCAN": 2.63, "HISS": 2.6, "r²SCAN": 2.44}, "longest_move_of_an_atom_Å": {"HSE06": 0.14, "DD-r²SCAN": 0.16, "HISS": 0.26, "r²SCAN": 0.13}, "part_of_each_relaxation_energy_from_ions_beyond_the_cell_eV": 0.28, "states": [{"charge": 2, "net_spin_μB": 1, "structure_in_HSE06": "One N lies 0.65 Å from a 3-fold site of O, with 1 O at 1.31 Å, 1 Ti at 2.05 Å and 2 Hf at 2.26 to 2.37 Å. One Ti lies on a 7-fold site of Hf, with 6 O at 1.98 to 2.11 Å and 1 N at 2.05 Å. Those two atoms are 2.05 Å apart. Of the host's other atoms, these have drawn apart: Hf–O from 2.14 to 3.07 Å.", "relaxation_is_a_rough_one_from_an_extended_curve_in": "r²SCAN", "relaxation_energy_eV": {"HSE06": 1.28, "DD-r²SCAN": 1.34, "HISS": 1.49, "r²SCAN": 1.09}, "phonon_energy_meV": {"HSE06": 37, "DD-r²SCAN": 37, "HISS": 40, "r²SCAN": 36}, "Huang_Rhys_factor": {"HSE06": 30.0, "DD-r²SCAN": 32.0, "HISS": 34.0, "r²SCAN": 26.0}}, {"charge": 1, "net_spin_μB": 0, "structure_in_HSE06": "One N lies 0.53 Å from a 3-fold site of O, with 1 O at 1.45 Å, 1 Ti at 2.05 Å and 2 Hf at 2.16 to 2.17 Å. One Ti lies on a 7-fold site of Hf, with 6 O at 1.93 to 2.16 Å and 1 N at 2.05 Å. Those two atoms are 2.05 Å apart. Of the host's other atoms, these have drawn apart: Hf–O from 2.14 to 3.05 Å.", "relaxation_energy_eV": {"HSE06": 1.32, "DD-r²SCAN": 1.36, "HISS": 1.58, "r²SCAN": 1.21}, "phonon_energy_meV": {"HSE06": 36, "DD-r²SCAN": 36, "HISS": 44, "r²SCAN": 36}, "Huang_Rhys_factor": {"HSE06": 32.0, "DD-r²SCAN": 33.0, "HISS": 33.0, "r²SCAN": 29.0}}], "electron_capture": {"reaction": "N_O–Ti_Hf(+2) + e⁻ → N_O–Ti_Hf(+1)", "centre": "attractive", "energy_released_eV": {"HSE06": 4.24, "DD-r²SCAN": 4.66, "HISS": 4.49, "r²SCAN": 3.81}, "Marcus's_barrier_eV": {"HSE06": 1.68, "DD-r²SCAN": 2.03, "HISS": 1.43, "r²SCAN": 1.54}, "emitted_light_eV": {"HSE06": 2.93, "DD-r²SCAN": 3.3, "HISS": 2.91, "r²SCAN": 2.6}, "its_width_at_0_K_eV": {"HSE06": 0.58, "DD-r²SCAN": 0.59, "HISS": 0.61, "r²SCAN": 0.56}, "absorbed_light_that_frees_the_carrier_eV": {"HSE06": 5.52, "DD-r²SCAN": 6.01, "HISS": 5.98}, "doubts_on_the_cross_section": "In HSE06 the capture releases over three times its relaxation energy, where one vibration gives far too little, and other routes usually take over. An attractive centre often captures much faster through its hydrogen-like states.", "direct_multiphonon_cross_section_at_300_K_cm²": {"HSE06": "under 1e-24", "DD-r²SCAN": "under 1e-24", "r²SCAN": "under 1e-24"}, "in_HSE06": {"coupling_eV_per_u½Å": 0.019, "coupling_taken_at": "N_O–Ti_Hf(+1)", "Sommerfeld_factor_at_300_K": 21.0}}, "hole_capture": {"reaction": "N_O–Ti_Hf(+1) + h⁺ → N_O–Ti_Hf(+2)", "centre": "repulsive", "energy_released_eV": {"HSE06": 1.47, "DD-r²SCAN": 1.92, "HISS": 2.08, "r²SCAN": 0.77}, "barrier_rests_on_an_extended_curve_in": "HSE06, DD-r²SCAN, HISS and r²SCAN", "barrier_on_the_curves_eV": {"HSE06": 0.01, "DD-r²SCAN": 0.07, "HISS": 0.04, "r²SCAN": 0.03}, "Marcus's_barrier_eV": {"HSE06": 0.01, "DD-r²SCAN": 0.06, "HISS": 0.05, "r²SCAN": 0.03}, "emitted_light_eV": {"HSE06": 0.2, "DD-r²SCAN": 0.57, "HISS": 0.59}, "absorbed_light_that_frees_the_carrier_eV": {"HSE06": 2.79, "DD-r²SCAN": 3.28, "HISS": 3.66, "r²SCAN": 1.99}, "direct_multiphonon_cross_section_at_300_K_cm²": {"HSE06": 1.1e-17, "DD-r²SCAN": 2.5e-18, "r²SCAN": 4.6e-18}, "its_range_among_the_hybrids_in_decades": 0.6, "in_HSE06": {"coupling_eV_per_u½Å": 0.02, "coupling_taken_at": "N_O–Ti_Hf(+2)", "Sommerfeld_factor_at_300_K": 0.0014, "coefficient_at_300_K_cm³_per_s": 7.2e-11, "cross_section_cm²": {"150 K": 1.5e-18, "450 K": 2.5e-17}, "its_activation_energy_near_300_K_eV": 0.06}}, "agreement_between_methods": {"the_level_lies": {"in the gap's lower half": "HSE06, DD-r²SCAN, HISS and r²SCAN"}, "the_lower_barrier_on_the_curves_is": {"the hole's": "HSE06, DD-r²SCAN, HISS and r²SCAN"}, "the_electron's_capture_is": {"inverted": "HSE06, DD-r²SCAN, HISS and r²SCAN"}, "the_hole's_capture_is": {"inverted": "HSE06, DD-r²SCAN and HISS", "not inverted": "r²SCAN"}, "range_of_λ_among_the_hybrids_as_percent_of_its_mean": 17}, "atoms_in_HSE06": {"orbital_that_takes_the_carrier": "By Löwdin's projections at x = 0.5 and one k-point, which can make like atoms differ, it has 46% on N1 (mostly p), 24% on O1 (mostly p), 6% on Hf2 (mostly d) and 6% on Hf1 (mostly d), and 1% on the half of the atoms that is furthest from the defect.", "bonds_and_near_distances_that_change_most_Å_from_+2_to_+1": ["Hf2–N1 2.367 → 2.167", "O9–Hf2 2.098 → 2.240", "O1–N1 1.315 → 1.447", "O1–Hf2 3.077 → 2.956", "Hf1–N1 2.261 → 2.156", "Hf1–O8 2.205 → 2.295"], "columns": "atom | place at x = 0, in Å from the defect's middle | move to x = 1, in Å | moments at x = 0 and 1, in μB | Bader charges likewise", "nearest_atoms": ["Ti1 | -0.55 0.54 -0.68 | 0.07 -0.04 0.04 | -0.01 0.00 | 2.35 2.35", "N1 | 0.55 -0.54 0.68 | -0.03 0.00 0.14 | 0.49 0.00 | -0.52 -0.90", "O1 | 0.68 -1.06 -0.53 | -0.03 -0.01 0.00 | 0.28 0.00 | -0.76 -0.90", "O2 | -1.07 1.86 -2.05 | 0.01 -0.01 0.00 | 0.00 0.00 | -1.36 -1.37", "O3 | 1.20 1.45 -0.42 | 0.02 0.03 -0.03 | 0.04 0.00 | -1.29 -1.31", "O4 | -1.45 1.87 0.51 | 0.00 0.00 0.01 | 0.00 0.00 | -1.36 -1.37", "O5 | -1.92 -0.69 0.31 | -0.05 0.00 -0.03 | 0.01 0.00 | -1.37 -1.38", "O6 | -1.33 -0.63 -2.25 | 0.00 -0.01 -0.01 | 0.00 0.00 | -1.39 -1.39", "Hf1 | 2.14 0.84 1.48 | -0.07 -0.03 -0.05 | 0.05 0.00 | 2.74 2.73", "Hf2 | -0.92 -1.87 1.97 | 0.06 0.06 -0.07 | 0.06 0.00 | 2.76 2.75", "O7 | 3.20 -0.74 0.29 | 0.01 0.00 0.00 | 0.00 0.00 | -1.39 -1.39", "O8 | 3.20 1.87 3.12 | 0.00 0.00 0.01 | 0.01 0.00 | -1.40 -1.41", "O9 | -1.91 -3.31 3.13 | -0.02 -0.03 0.01 | 0.01 0.00 | -1.39 -1.41"]}, "curves_in_HSE06": {"columns": "x | Q in u½Å | the cell's energy in eV above its own minimum, of N_O–Ti_Hf(+2) | of N_O–Ti_Hf(+1). Brackets mark a point that the curve leaves out, as one charge's electrons are changing their state there or before it, and a dash one that wasn't obtained.", "points": ["-1.44 | -3.73 | 2.622 | 6.389", "-1.08 | -2.80 | 1.417 | 4.591", "-0.73 | -1.88 | 0.614 | 3.120", "-0.37 | -0.95 | 0.150 | 1.933", "0.00 | 0.00 | 0.000 | 1.032", "0.25 | 0.65 | 0.066 | 0.579", "0.50 | 1.29 | 0.260 | 0.258", "0.75 | 1.94 | 0.571 | 0.065", "1.00 | 2.59 | 0.991 | 0.000", "1.37 | 3.54 | (1.710) | 0.142", "1.76 | 4.55 | – | 0.605", "2.14 | 5.55 | – | 1.408", "2.54 | 6.59 | – | 2.609"]}, "host_crystal": {"primitive_cell_Å": ["5.1136 0.0000 -0.0068", "0.0000 5.1816 0.0000", "-0.8647 0.0000 5.2237"], "supercell_matrix": [[-1, 2, -1], [1, 2, 1], [2, -1, -1]], "nearest_image_Å": 12.4, "means_over_directions_in_r²SCAN": {"optical_permittivity": 4.55, "static_permittivity": 17.6, "mean_longitudinal_optical_phonon_meV": 83}, "masses_of_one_band_and_valley_in_HSE06": {"electron": {"density_of_states": 1.6, "harmonic_mean": 1.3}, "hole": {"density_of_states": 3.1, "harmonic_mean": 2.7}}}, "notes_on_the_results": {"notes_with_values_in_HSE06_unless_they_name_another_method": ["This N_O–Ti_Hf(+2) lies 0.46 eV above the lowest that was found at that charge, and so is metastable. The level between the two charges' lowest states is at 1.94 eV from the valence band's edge.", "N_O–Ti_Hf(+1) is never the lowest charge (a negative U), by at least 0.02 eV: +2 and -1 are equal at 1.92 eV from the valence band's edge, though their lowest states and its own aren't all on one kind of site.", "In HISS an atom ended over 0.25 Å from its start, so the values are for another structure than HSE06's.", "In HISS the carrier changes its orbital on the defect between the minima. The curves keep to one orbital, so barriers beyond that change are less sure."]}, "run_times": ["HSE06 relaxation and search for lower electronic states in our DFT code, 4 runs (144 atoms): 32 to 42 s each on one H100.", "HSE06 in our DFT code: both charges' relaxations, the points of both curves, and the searches for lower electronic states (144 atoms): 291 s on one H100.", "HSE06 relaxation of the perfect supercell, and band edges in the primitive cell, in our DFT code (144 atoms): 19 s on one H200.", "HSE06 electron–phonon couplings with the band edges in our DFT code (144 atoms): 186 s on one H100.", "DD-r²SCAN in our DFT code: both charges' relaxations, the points of both curves, and the searches for lower electronic states (144 atoms): 345 s on one H100.", "DD-r²SCAN relaxation of the perfect supercell, and band edges in the primitive cell, in our DFT code (144 atoms): 17 s on one H200.", "HISS in our DFT code: both charges' relaxations, the points of both curves, and the searches for lower electronic states (144 atoms): 420 s on one H100.", "HISS relaxation of the perfect supercell, and band edges in the primitive cell, in our DFT code (144 atoms): 49 s on one H200.", "r²SCAN in our DFT code: both charges' relaxations, the points of both curves, and the searches for lower electronic states (144 atoms): 1,456 s on 32 vCPUs (AMD EPYC 9755).", "r²SCAN relaxation of the perfect supercell, and band edges in the primitive cell, in our DFT code (144 atoms): 20 s on 32 vCPUs (AMD EPYC)."]}